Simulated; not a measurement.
{"formula": "Ba4Y3F17", "space_group": "P1", "property": "orbital make-up of the electronic states", "method": {"name": "r²SCAN, with Löwdin's projections of the states", "program": "our DFT code", "known_error": "In our tests on 61 crystals, our DFT code and VASP agreed within 0.05 eV on a centre and 1 point on a share nine times in ten, but another choice of orbitals often changes a share by 10 to 60% of itself, and typically moves a centre by 0.1 eV, or by 0.3 for an early metal's d and 0.7 for a metal's p."}, "notes": ["Our DFT code projects the states on free atoms' orbitals, made orthogonal by Löwdin's method, and our own script averages over energy, so counts and shares are approximate.", "A shell's centre is the mean energy of the middle 80% of its filled states, over all its element's atoms, and its marks are the means around their 10% and 90% points. Its count includes its share of the bonds, so a formally empty shell has one too.", "What a shell has below the lowest energy that is counted, as in the 2s bands of N, O and F, is left out, so its count can be short.", "Energies are from the valence-band top, and states are counted down to −12 eV, or −17 for Ba 5p. A shell may have gaps between its marks, so its centre is a mean and needn't be a level. Weight in a distant band can pull a mark far out, and the centre too.", "The shares of the highest filled and the lowest empty state are means over any states that are degenerate with them. Those within 0.3 eV can differ, since a flatter band nearby can outweigh that state.", "The rest of the states lies in shells that aren't named, such as most elements' outer s, or in no orbital, as between the atoms. Most metals' empty p shells aren't projected on, so their neighbours' counts and shares take in part of that weight.", "The empty d shell of Ba is projected on for the shares, and not for the counts.", "The d shells of Ba and Y are wide enough to take in part of the neighbours' states, so their weight in the filled states can be too high.", "These states are calculated without spin–orbit coupling, which would split Ba 5p.", "The remaining notes are on the crystal's structure and ground state.", "The gap of a halide in r²SCAN is typically 25 to 35% too narrow, by our tests."], "values": {"filled_shells": {"Ba 5p": {"electrons_per_atom": 5.9, "centre_eV": -8.69, "lower_mark_eV": -8.9, "upper_mark_eV": -7.1}, "Y 4d": {"electrons_per_atom": 0.9, "centre_eV": -2.66, "lower_mark_eV": -3.4, "upper_mark_eV": -1.7}, "F 2p": {"electrons_per_atom": 5.7, "centre_eV": -1.73, "lower_mark_eV": -2.9, "upper_mark_eV": -0.7}}, "shares_within_0.3_eV_of_the_valence_band_top_percent": {"F 2p": 96, "Ba 5d": 2, "the rest": 2}, "shares_within_0.3_eV_of_the_conduction_band_bottom_percent": {"Y 4d": 75, "F 2p": 8, "Ba 5d": 4, "the rest": 14}, "shares_of_the_highest_filled_state_percent": {"F 2p": 96, "Ba 5d": 2, "the rest": 2}, "shares_of_the_lowest_empty_state_percent": {"Y 4d": 56, "F 2p": 5, "Ba 5d": 3, "the rest": 36}}, "structure": {"cell": {"a": 9.262, "b": 9.298, "c": 9.364, "alpha": 72.77, "beta": 72.89, "gamma": 73.03}, "sites": [["Ba", "1a", 0, 0, 0], ["Ba", "1a", 0.0436, 0.6224, 0.789], ["Ba", "1a", 0.1986, 0.946, 0.3699], ["Ba", "1a", 0.2551, 0.5731, 0.1712], ["Ba", "1a", 0.3695, 0.2018, 0.939], ["Ba", "1a", 0.4236, 0.8373, 0.7432], ["Ba", "1a", 0.5767, 0.1554, 0.326], ["Ba", "1a", 0.6225, 0.779, 0.1058], ["Y", "1a", 0.1273, 0.2757, 0.5906], ["Y", "1a", 0.4718, 0.4955, 0.5247], ["Y", "1a", 0.705, 0.4159, 0.8915], ["Y", "1a", 0.7896, 0.0673, 0.6622], ["Y", "1a", 0.8437, 0.7265, 0.4475], ["Y", "1a", 0.9232, 0.3529, 0.2218], ["F", "1a", 0.039, 0.0512, 0.6573], ["F", "1a", 0.0485, 0.8048, 0.2736], ["F", "1a", 0.0491, 0.5386, 0.5106], ["F", "1a", 0.0967, 0.1518, 0.1366], ["F", "1a", 0.1168, 0.2898, 0.3486], ["F", "1a", 0.1276, 0.4352, 0.0421], ["F", "1a", 0.1735, 0.7457, 0.9197], ["F", "1a", 0.2275, 0.1089, 0.7898], ["F", "1a", 0.2672, 0.3992, 0.6938], ["F", "1a", 0.2998, 0.7039, 0.603], ["F", "1a", 0.3184, 0.8872, 0.0508], ["F", "1a", 0.3258, 0.0735, 0.5096], ["F", "1a", 0.3481, 0.3783, 0.4202], ["F", "1a", 0.3964, 0.6702, 0.3207], ["F", "1a", 0.451, 0.0286, 0.1944], ["F", "1a", 0.4951, 0.3423, 0.0712], ["F", "1a", 0.5226, 0.4668, 0.7549], ["F", "1a", 0.5317, 0.6217, 0.9676], ["F", "1a", 0.574, 0.2377, 0.6006], ["F", "1a", 0.5813, 0.9778, 0.8302], ["F", "1a", 0.6162, 0.6732, 0.4708], ["F", "1a", 0.6628, 0.4302, 0.322], ["F", "1a", 0.6738, 0.9295, 0.5449], ["F", "1a", 0.723, 0.1769, 0.8693], ["F", "1a", 0.7639, 0.8993, 0.2404], ["F", "1a", 0.7685, 0.621, 0.7062], ["F", "1a", 0.8013, 0.2491, 0.1015], ["F", "1a", 0.8202, 0.5263, 0.0184], ["F", "1a", 0.862, 0.3116, 0.5866], ["F", "1a", 0.8573, 0.8729, 0.8736], ["F", "1a", 0.8661, 0.138, 0.3981], ["F", "1a", 0.9058, 0.5812, 0.2691], ["F", "1a", 0.9493, 0.8458, 0.5659], ["F", "1a", 0.9679, 0.3373, 0.8117]], "relaxed_in": "r²SCAN", "starting_structure": "a calculated one from the Materials Project"}, "ground_state": {"method": "r²SCAN", "program": "our DFT code", "energy_above_hull_meV_per_atom": 0, "magnetic_order": "none"}, "notes_on_the_results": {"notes": ["The highest energy at which Ba 5p holds most of the states is −8.45 eV, and the next band begins 4.95 eV above that."]}, "run_times": {"this_property": ["Our DFT code, r²SCAN single point with density of states, 2 runs (48 atoms, 3×3×3 k-mesh, 7×7×7 k-mesh for the density of states): 17 to 28 min each on 16 vCPUs (Intel Xeon).", "Of these, the runs added for the analysis of the shells (methods run: r²SCAN) used 7.4 vCPU-hours.", "Of these, the runs added for the analysis of the band edges (methods run: r²SCAN) used 4.6 vCPU-hours.", "A calculation may also rest on runs that weren't added for it."]}}